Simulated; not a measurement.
{"formula": "Hf3Rh4", "space_group": "R-3", "property": "orbital make-up of the electronic states", "method": {"name": "r²SCAN, with Löwdin's projections of the states", "program": "our DFT code", "known_error": "In our tests on 61 crystals, our DFT code and VASP agreed within 0.05 eV on a centre and 1 point on a share nine times in ten, but another choice of orbitals often changes a share by 10 to 60% of itself, and typically moves a centre by 0.1 eV, or by 0.3 for an early metal's d and 0.7 for a metal's p."}, "notes": ["Our DFT code projects the states on free atoms' orbitals, made orthogonal by Löwdin's method, and our own script averages over energy, so counts and shares are approximate.", "A shell's centre is the mean energy of the middle 80% of its filled states, over all its element's atoms, and its marks are the means around their 10% and 90% points. Its count includes its share of the bonds, so a formally empty shell has one too.", "Energies are from the Fermi level, and states are counted down to −12 eV, or −17 for Hf 5d. A shell may have gaps between its marks, so its centre is a mean and needn't be a level. Weight in a distant band can pull a mark far out, and the centre too.", "Densities of states are of both spins, and are converged to about 5%, except beside narrow peaks and in dips. Those at the Fermi level are averaged over about 0.1 eV, so beside a steep edge they take in its tail.", "The rest of the states lies in shells that aren't named, such as most elements' outer s, or in no orbital, as between the atoms. Most metals' empty p shells aren't projected on, so their neighbours' counts and shares take in part of that weight.", "These states are calculated without spin–orbit coupling, which would split Hf 5d."], "values": {"filled_shells": {"Hf 5d": {"electrons_per_atom": 2.8, "centre_eV": -3.2, "lower_mark_eV": -5.0, "upper_mark_eV": -0.7}, "Rh 4d": {"electrons_per_atom": 8.3, "centre_eV": -3.09, "lower_mark_eV": -4.8, "upper_mark_eV": -1.4}}, "states_at_the_fermi_level_per_eV_per_atom": 0.59, "mean_states_per_eV_per_atom_in_ranges_from_the_fermi_level": {"−1.5 to 0 eV": 0.59, "−0.3 to 0 eV": 0.57, "0 to 0.3 eV": 0.57, "0 to 1.5 eV": 0.65}, "shares_at_the_fermi_level_percent": {"Hf 5d": 43, "Rh 4d": 37, "the rest": 21}, "states_at_the_fermi_level_per_eV_per_atom_of_its_element": {"Hf 5d": 0.58, "Rh 4d": 0.38}}, "structure": {"cell": {"a": 12.065, "c": 5.54}, "sites": [["Hf", "18f", 0.0394, 0.2173, 0.2193], ["Rh", "3a", 0, 0, 0], ["Rh", "3b", 0, 0, 0.5], ["Rh", "18f", 0.0449, 0.252, 0.705]], "relaxed_in": "r²SCAN", "starting_structure": "a calculated one from the Alexandria database"}, "ground_state": {"method": "r²SCAN", "program": "our DFT code", "energy_above_hull_meV_per_atom": 11, "magnetic_order": "none"}, "notes_on_the_results": {"notes": ["Within 1.5 eV of the Fermi level the density of states, per eV and atom and averaged over about 0.1 eV, is highest (0.98) at the upper end of that range. Within 1.5 eV of the Fermi level it is lowest (0.33) at −0.40 eV."]}, "run_times": {"this_property": ["Our DFT code, r²SCAN single point with density of states (14 atoms, 7×7×7 k-mesh, 14×14×14 k-mesh for the density of states): 64 s on 16 vCPUs (AMD EPYC)."]}}